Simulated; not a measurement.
{"material": "amorphous SiO₂/largely crystalline HfO₂ with an oxide layer of Tb, at 10.9×10¹⁴ cations/cm²", "family": "thinner and thicker dipole layers between amorphous silica and largely crystalline hafnia", "design": {"dopant": "Tb", "codopant": null, "share": 50, "cations": 12}, "added_cations_1e14_per_cm2": {"Tb": 10.88}, "method": "Learned potentials made this structure. NEP89 quenched the two films, and PET-MAD relaxed them, and then, with every mass set to 25 u, melted the middle of the stack at 5000 K, held it at 3200 K for 4.5 ps, cooled it to 1400 K in 9 ps and then to 100 K, and relaxed it. r²SCAN in our DFT code at 500 eV (PAW, Γ point, dipole correction) then relaxed it for up to 12 steps, towards 0.12 eV/Å. Atoms tagged 0 stayed where the potentials put them, and those tagged 2 moved as one body. The undoped stacks' and crystalline oxides' values were calculated beforehand in our DFT code, with the same PAW files. A threshold shift is the vacuum step of a blank, which is the same stack with a layer of HfO₂, less this stack's. The learned potential is poor for open 4f shells, so it melted Y in place of Tb, and only the DFT relaxation tells the two apart. There Tb is trivalent, with its 4f electrons held in the core, so their levels are left out of the gap. The blank's layer has as many cations as this one. What HSE06 adds to the blank is taken from a blank with eight. No cell was tested for whether bonds still join the silica to the hafnia.", "check_against_measurements": "At this dose the method failed its check. With La, Al and Y, mean shifts from the blank were 0.37 V off, where predicting no shift gives 0.29, though the three came out in the measured order. From the stack with no layer, which wasn't the check's zero, they were 0.20 V off. The measured values were interpolated or scaled from other doses, and the other elements and quantities are unchecked at this one. No measured shift was compared for Tb.", "limits": "There is no silicon channel, gate metal or fixed charge, and the layer was put at the interface by hand. The potentials have no explicit long-range electrostatics. PET-MAD's energies favour large dipoles more than r²SCAN's do, so it probably exaggerates differences between layers. The slab's free faces can set its gap. The melt's height is fixed by an assumed volume for each oxide, which the added thickness mostly repeats.", "note": "This is one small glass. Its step scatters from glass to glass by 0.6 to 1.2 V, depending on the layer, so only the mean of many is a prediction. A state's shares are as our DFT code divides it among the atoms, and another division would give other shares.", "caution": "Some of these results are doubtful; see the notes after them.", "zero_of_the_shifts": "The blank only adds HfO₂ to HfO₂, which should shift nothing, yet its vacuum step lies 0.41 ± 0.05 V from that of the stack with no layer, for an unknown cause. So the zero of these shifts is unsure by about that much, and those from the blank were mostly more negative than the measured ones.", "threshold_shift_of_all_cells_V": {"mean": -0.633, "standard_error": 0.089, "cells": 128, "mean_from_the_stack_with_no_layer": -0.223}, "r2SCAN": {"vacuum_step_hafnia_less_silica_eV": -1.165, "slab_gap_eV": 3.504, "highest_filled_state_shares": {"Si": 0.0, "O": 0.94, "Hf": 0.03, "Tb": 0.02}, "lowest_empty_state_shares": {"Si": 0.0, "O": 0.44, "Hf": 0.56, "Tb": 0.0}, "threshold_shift_V": 0.523, "largest_force_left_eV_per_angstrom": 0.118, "dopants": {"Tb": {"effective_coordination_number": 5.96, "oxygen_bond_angstrom": 2.311, "share_of_its_oxygens_on_Si": 0.35, "share_of_its_oxygens_on_Hf": 0.7}}, "Si_O_Si_bridges": 40, "oxygens_on_one_Si": 16, "O_O_bonds": 0}, "structure_from_the_learned_potentials": {"cell_angstrom": [10.5, 10.5, 31.0], "elements": "Si Si O O Si O Si O Si Si O O O O O O Si O O Si O O Si O O O O O Si O O O O Si O O Si Si O O Si O Si Si O O Si Si O O O O O O Si O O O O O O O Si O O Si O Si Si O O Si O O O O O O Hf O Hf O O O Hf O O O O O O O Hf O O Hf O O O Hf O Hf Hf Hf Hf O Hf O Hf Hf O Hf O O O O O Hf O O Hf Hf O O Hf Hf O O O O O O O O O Hf Hf O O O Hf O Hf Hf O O Tb O Tb O O O Tb O Tb O O Tb Tb O O O O O O O Tb O Tb O Tb Tb Tb Tb", "tags": "010100001110000111011110010011111110011000011100010101100011100111101110222111122111211111221222111121221221211221212112212121111211122211211112111111111111111111111111111111", "positions_angstrom": [[4.026, 0.804, 6.332], [6.954, 4.8, 11.018], [7.85, 9.579, 5.486], [10.096, 7.402, 11.18], [6.425, 9.243, 6.244], [7.815, 1.216, 8.7], [9.622, 6.257, 6.161], [5.628, 2.714, 8.979], [6.94, 8.775, 13.361], [4.274, 2.81, 12.853], [10.186, 5.128, 12.5], [0.784, 2.546, 5.641], [5.471, 4.987, 5.692], [0.204, 5.222, 5.461], [9.85, 6.064, 7.78], [4.181, 6.709, 8.947], [6.994, 2.143, 9.772], [1.621, 10.274, 9.884], [6.724, 6.075, 7.753], [5.226, 5.549, 8.568], [10.265, 4.775, 10.012], [4.266, 2.996, 11.248], [9.653, 5.789, 11.129], [9.876, 7.841, 5.814], [8.093, 5.905, 5.652], [6.815, 10.469, 13.511], [2.8, 4.302, 5.58], [1.184, 4.244, 7.654], [9.081, 8.74, 11.323], [6.836, 1.238, 11.163], [1.62, 6.348, 9.23], [2.694, 2.119, 9.224], [0.536, 8.137, 14.422], [4.156, 2.032, 9.937], [5.721, 5.147, 10.05], [3.598, 0.368, 7.865], [8.024, 10.09, 8.609], [2.957, 6.882, 10.03], [7.783, 8.213, 12.14], [4.524, 2.376, 6.176], [1.084, 0.961, 5.944], [5.212, 10.276, 5.86], [9.383, 9.387, 6.056], [2.399, 1.391, 14.599], [8.09, 5.921, 10.856], [5.452, 8.238, 13.357], [1.238, 4.073, 6.042], [2.177, 0.593, 8.654], [4.113, 4.438, 7.833], [8.25, 2.285, 13.405], [6.049, 7.687, 5.845], [3.234, 8.449, 10.343], [2.629, 0.649, 5.464], [8.43, 9.374, 9.991], [7.032, 1.438, 12.778], [6.734, 9.429, 7.846], [9.28, 9.691, 7.661], [1.032, 0.646, 7.532], [7.683, 3.46, 10.411], [6.314, 1.46, 18.847], [5.258, 1.039, 16.38], [10.432, 10.447, 5.363], [4.257, 4.004, 6.276], [8.766, 4.793, 15.067], [6.442, 4.848, 12.549], [2.804, 9.867, 10.965], [2.118, 9.7, 12.385], [0.467, 5.274, 8.674], [5.565, 2.161, 17.51], [9.766, 9.862, 12.227], [4.031, 0.49, 10.645], [6.55, 6.152, 6.159], [5.57, 9.825, 24.825], [8.036, 8.405, 23.483], [3.021, 9.948, 24.939], [1.418, 1.457, 19.159], [4.239, 3.016, 17.968], [2.404, 2.386, 15.864], [6.154, 9.86, 15.814], [0.044, 9.976, 24.982], [9.872, 1.402, 24.629], [6.915, 2.994, 20.894], [0.269, 8.279, 22.908], [1.487, 6.484, 21.214], [9.639, 4.739, 24.496], [9.225, 8.344, 19.001], [4.894, 8.526, 16.386], [9.59, 5.022, 18.8], [4.352, 3.33, 20.875], [0.3, 4.773, 22.838], [3.132, 6.606, 24.866], [8.06, 4.554, 23.312], [5.538, 1.564, 20.874], [0.636, 3.065, 24.775], [8.505, 6.431, 24.956], [6.792, 10.01, 23.256], [6.406, 10.137, 21.132], [9.58, 3.096, 20.637], [5.524, 4.987, 22.871], [2.878, 2.882, 19.574], [5.6, 1.349, 23.02], [5.435, 7.979, 20.687], [4.275, 8.288, 24.377], [1.965, 3.061, 23.25], [0.553, 10.015, 13.75], [2.788, 8.315, 22.963], [1.677, 10.011, 23.332], [1.781, 4.562, 19.22], [4.327, 1.102, 24.629], [10.481, 1.301, 20.689], [3.028, 6.669, 14.526], [9.697, 8.081, 24.534], [0.445, 6.491, 24.838], [9.515, 6.503, 20.872], [2.866, 4.853, 23.022], [0.535, 6.968, 16.831], [5.853, 1.792, 25.637], [5.857, 4.744, 20.847], [1.421, 10.113, 21.214], [8.723, 3.011, 25.338], [7.001, 6.38, 23.439], [0.25, 4.77, 20.671], [8.111, 0.921, 23.908], [0.237, 1.254, 22.896], [4.395, 4.989, 24.531], [8.218, 6.558, 19.283], [9.341, 10.089, 20.998], [3.829, 0.992, 19.996], [6.955, 6.535, 21.322], [3.552, 3.066, 24.7], [1.314, 8.34, 19.34], [6.602, 7.948, 19.076], [10.118, 10.352, 15.622], [5.624, 6.818, 24.813], [2.805, 1.197, 23.108], [1.759, 6.515, 23.268], [9.963, 5.252, 16.664], [5.483, 8.315, 22.723], [6.084, 4.344, 25.317], [1.565, 2.956, 21.248], [2.501, 10.025, 19.384], [8.23, 6.517, 17.137], [10.462, 8.344, 20.74], [6.913, 2.858, 24.398], [7.564, 9.787, 17.102], [3.806, 4.12, 13.634], [4.68, 6.234, 13.14], [3.529, 6.292, 17.305], [2.648, 6.628, 19.292], [5.433, 5.432, 15.348], [3.922, 8.653, 19.631], [0.973, 4.876, 15.034], [9.318, 8.434, 16.362], [0.899, 1.625, 13.894], [2.503, 8.275, 16.076], [9.356, 1.131, 18.841], [6.766, 5.072, 19.035], [5.736, 6.621, 17.144], [10.12, 3.448, 13.974], [4.497, 6.214, 20.382], [2.356, 10.305, 14.935], [3.431, 1.564, 13.378], [2.072, 10.004, 17.487], [2.972, 6.238, 11.548], [9.985, 3.184, 16.892], [7.587, 8.509, 14.828], [3.114, 4.678, 15.765], [5.784, 2.356, 13.351], [6.862, 3.942, 14.758], [6.746, 3.108, 16.888], [0.535, 1.243, 17.05], [7.841, 10.051, 19.259], [8.295, 3.112, 18.72], [1.301, 6.497, 13.289]]}, "structure_after_r2SCAN": {"cell_angstrom": [10.5, 10.5, 31.0], "elements": "Si Si O O Si O Si O Si Si O O O O O O Si O O Si O O Si O O O O O Si O O O O Si O O Si Si O O Si O Si Si O O Si Si O O O O O O Si O O O O O O O Si O O Si O Si Si O O Si O O O O O O Hf O Hf O O O Hf O O O O O O O Hf O O Hf O O O Hf O Hf Hf Hf Hf O Hf O Hf Hf O Hf O O O O O Hf O O Hf Hf O O Hf Hf O O O O O O O O O Hf Hf O O O Hf O Hf Hf O O Tb O Tb O O O Tb O Tb O O Tb Tb O O O O O O O Tb O Tb O Tb Tb Tb Tb", "tags": "010100001110000111011110010011111110011000011100010101100011100111101110222111122111211111221222111121221221211221212112212121111211122211211112111111111111111111111111111111", "positions_angstrom": [[4.026, 0.804, 6.332], [7.023, 4.917, 10.867], [7.85, 9.579, 5.486], [10.198, 7.51, 11.053], [6.425, 9.243, 6.244], [7.815, 1.216, 8.7], [9.622, 6.257, 6.161], [5.628, 2.714, 8.979], [6.981, 8.868, 13.289], [4.438, 2.918, 12.809], [10.238, 5.326, 12.472], [0.784, 2.546, 5.641], [5.471, 4.987, 5.692], [0.204, 5.222, 5.461], [9.85, 6.064, 7.78], [4.171, 6.758, 8.782], [7.027, 2.203, 9.727], [1.631, 10.327, 9.919], [6.724, 6.075, 7.753], [5.216, 5.576, 8.515], [10.312, 4.808, 10.036], [4.323, 3.039, 11.207], [9.701, 5.906, 11.079], [9.876, 7.841, 5.814], [8.093, 5.905, 5.652], [6.966, 10.608, 13.467], [2.8, 4.302, 5.58], [1.184, 4.244, 7.654], [9.196, 8.849, 11.246], [6.953, 1.354, 11.144], [1.605, 6.409, 9.104], [2.714, 2.126, 9.212], [0.446, 8.441, 14.297], [4.179, 2.048, 9.921], [5.698, 5.25, 10.02], [3.598, 0.368, 7.865], [8.024, 10.09, 8.609], [2.949, 6.952, 9.858], [8.188, 8.324, 12.404], [4.524, 2.376, 6.176], [1.084, 0.961, 5.944], [5.212, 10.276, 5.86], [9.383, 9.387, 6.056], [2.406, 1.632, 14.367], [8.148, 6.059, 10.72], [5.57, 8.378, 12.809], [1.238, 4.073, 6.042], [2.177, 0.593, 8.654], [4.113, 4.438, 7.833], [8.44, 2.444, 13.324], [6.049, 7.687, 5.845], [3.274, 8.513, 10.143], [2.629, 0.649, 5.464], [8.295, 9.311, 9.99], [7.214, 1.602, 12.729], [6.734, 9.429, 7.846], [9.28, 9.691, 7.661], [1.032, 0.646, 7.532], [7.719, 3.579, 10.232], [6.316, 1.9, 18.585], [5.205, 1.519, 16.145], [10.432, 10.447, 5.363], [4.257, 4.004, 6.276], [8.87, 5.193, 14.864], [6.537, 4.974, 12.395], [2.864, 9.86, 10.919], [2.208, 9.536, 12.341], [0.467, 5.274, 8.674], [5.58, 2.622, 17.263], [9.942, 10.111, 11.867], [4.068, 0.513, 10.638], [6.55, 6.152, 6.159], [5.632, 10.212, 24.534], [8.098, 8.793, 23.192], [3.082, 10.336, 24.647], [1.463, 1.83, 18.887], [4.243, 3.504, 17.64], [2.213, 2.693, 15.566], [6.161, 10.399, 15.562], [0.105, 10.364, 24.69], [9.934, 1.789, 24.338], [6.967, 3.347, 20.656], [0.33, 8.65, 22.617], [1.56, 6.825, 20.924], [9.701, 5.127, 24.205], [9.284, 8.742, 18.715], [4.832, 9.099, 16.04], [9.655, 5.376, 18.546], [4.405, 3.716, 20.558], [0.36, 5.156, 22.55], [3.193, 6.993, 24.575], [8.122, 4.941, 23.021], [5.564, 1.948, 20.6], [0.697, 3.452, 24.484], [8.567, 6.819, 24.665], [6.853, 10.397, 22.964], [6.446, 10.521, 20.85], [9.646, 3.475, 20.386], [5.595, 5.36, 22.588], [2.908, 3.259, 19.283], [5.662, 1.737, 22.729], [5.494, 8.353, 20.392], [4.337, 8.676, 24.086], [2.027, 3.448, 22.958], [0.544, 10.291, 13.522], [2.85, 8.702, 22.672], [1.738, 10.399, 23.041], [1.831, 4.938, 18.877], [4.389, 1.489, 24.338], [10.534, 1.684, 20.421], [3.105, 6.94, 14.261], [9.759, 8.468, 24.242], [0.507, 6.879, 24.546], [9.576, 6.888, 20.593], [2.927, 5.241, 22.731], [0.628, 7.351, 16.701], [5.914, 2.18, 25.346], [5.917, 5.115, 20.574], [1.48, 10.515, 20.938], [8.784, 3.399, 25.046], [7.063, 6.768, 23.148], [0.32, 5.16, 20.38], [8.172, 1.309, 23.616], [0.302, 1.66, 22.607], [4.456, 5.376, 24.24], [8.262, 6.93, 19.015], [9.394, 10.474, 20.737], [3.879, 1.39, 19.662], [7.02, 6.926, 21.033], [3.613, 3.453, 24.409], [1.391, 8.706, 19.12], [6.663, 8.322, 18.776], [10.016, 10.764, 15.262], [5.685, 7.205, 24.522], [2.867, 1.584, 22.817], [1.82, 6.903, 22.977], [10.062, 5.626, 16.444], [5.537, 8.699, 22.431], [6.145, 4.732, 25.026], [1.639, 3.363, 20.949], [2.546, 10.402, 19.113], [8.312, 6.896, 16.904], [10.511, 8.725, 20.465], [6.974, 3.246, 24.107], [7.583, 10.248, 16.822], [3.962, 4.247, 13.55], [4.714, 6.388, 12.827], [3.687, 6.761, 16.994], [2.746, 7.003, 18.977], [5.524, 5.811, 15.032], [3.995, 9.057, 19.344], [1.084, 5.276, 14.924], [9.383, 8.789, 16.172], [1.074, 1.848, 13.396], [2.532, 8.568, 15.839], [9.405, 1.507, 18.578], [6.893, 5.393, 18.821], [5.912, 7.249, 16.603], [10.317, 3.658, 14.012], [4.564, 6.593, 20.124], [2.254, 10.58, 14.766], [3.673, 1.648, 13.394], [2.006, 10.32, 17.251], [2.951, 6.326, 11.373], [10.029, 3.527, 16.537], [7.281, 8.557, 14.861], [3.246, 5.021, 15.597], [5.966, 2.518, 13.287], [6.986, 4.292, 14.546], [6.798, 3.511, 16.657], [0.503, 1.54, 16.818], [7.87, 10.437, 18.998], [8.31, 3.504, 18.498], [1.317, 6.854, 13.079]]}, "notes_on_the_results": {"known_limit": "Where our DFT code holds a lanthanide's 4f shell in the core, it uses pslibrary's PAW files with an added f projector. That projector was set by agreement with VASP, so a repeat in VASP isn't wholly independent. "}, "run_times": ["melt and quench of 2 cells with the learned potential PET-MAD, 64 runs (174 atoms): 2,714 to 5,619 s each on 4 vCPUs (AMD EPYC, Intel Xeon).", "r²SCAN relaxation in our DFT code, 128 runs (174 atoms): 144 to 793 s each on 16 vCPUs (AMD EPYC, Intel Xeon).", "HSE06 single point in our DFT code, 4 runs (174 atoms): 538 to 1,112 s each on 16 vCPUs (AMD EPYC, Intel Xeon)."]}